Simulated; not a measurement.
{"formula": "Eu5Pb3", "space_group": "I4/mcm", "property": "surface energy and work function", "of": {"face": "(2 1 1)", "termination": "Eu, with Eu at 0.69 Å beneath it as cut"}, "method": {"name": "r²SCAN on a slab", "program": "dft"}, "notes": ["The cut isn't flat, but goes round some atoms.", "The cut breaks 18.4 Eu–Eu (3.23 to 4.14 Å), 16.0 Eu–Pb (3.32 to 3.73 Å) and 0.8 Pb–Pb (3.23 Å) bonds per nm², for the two new faces together.", "The slab is bare and stoichiometric. A learned potential (PET-OMat) chose its cut and starting positions, from which r²SCAN relaxed it.", "The values leave out spin–orbit coupling.", "The remaining notes are on the crystal's structure and ground state.", "r²SCAN puts Eu's filled 4f levels too high, which narrows the gap of a compound of divalent Eu or closes it, and its volume can be 5% too small.", "r²SCAN can choose the wrong magnetic order in a metal."], "caution": "Some of these results are doubtful; see the notes after them.", "structure": {"cell": {"a": 12.92, "c": 6.461}, "sites": [["Eu", "4b", 0, 0.5, 0.25], ["Eu", "16k", 0.0848, 0.2175, 0], ["Pb", "4a", 0, 0, 0.25], ["Pb", "8h", 0.1585, 0.6585, 0]], "relaxed_in": "r²SCAN", "starting_structure": "a measured one from the Crystallography Open Database", "slab": {"atoms": 96, "thickness_A": 12.9, "surface_cell": {"a": 14.45, "b": 18.27, "gamma": 108.4}}}, "values": {"surface_energy_J_per_m2": null, "work_function_eV": null}, "ground_state": {"method": "r²SCAN", "program": "dft", "energy_above_hull_meV_per_atom": 0, "magnetic_order": "antiferromagnetic"}, "notes_on_the_results": {"notes": ["More than 3.5 Å below the face, neighbouring atoms move 0.5 Å against each other as the slab relaxes, so it may no longer be a piece of this crystal. So its figures are unreliable, and none is given as a value.", "The remaining notes are on the crystal's structure and ground state.", "Learned potentials relaxed some other structures of this formula and put them higher, and DFT didn't calculate them, so one may still be lower.", "Spin–orbit coupling takes the ground state's density of states at the Fermi level from 1.47 to 2.06 per eV per atom. So large a change may come from a sharp peak, and is then unreliable."], "on_the_method": {"known_error": "None applies, since it gives no value."}}, "run_times": {"this_property": ["The learned potential PET-OMat, first guess at the structure, which DFT may not use (32 atoms): 8 s on 4 vCPUs (AMD EPYC).", "The learned potential PET-OMat, screening and relaxations of candidate slabs, 3 runs (at most 96 atoms): from 57 s (1 face) to 4.4 min (9 faces) on 16 vCPUs (AMD EPYC), summing to 6.5 min.", "r²SCAN relaxation in a fixed cell, 2 runs (96 atoms, 6 k-points, spin-polarised, cell with vacuum): 7.3 min (6 steps) and 8.1 min (7 steps) on 32 vCPUs (Intel Xeon).", "r²SCAN relaxation in a fixed cell, 3 runs (spin-polarised, cell with vacuum): from 3.8 min (32 atoms, 18 k-points, 5 steps) to 12 min (64 atoms, 12 k-points, 5 steps) on 16 vCPUs, summing to 21 min.", "r²SCAN single point, 8 runs (spin-polarised): from 94 s (32 atoms, 216 k-points) to 13 min (96 atoms, 12 k-points, cell with vacuum) on 16 vCPUs, summing to 49 min.", "Together these used 29 vCPU-hours.", "These runs were for 5 cuts of its faces together."]}}